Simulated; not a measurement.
{"formula": "Ba3SrSb2O9", "space_group": "P-1", "property": "point defect", "of": {"defect": "Ba vacancy", "site": ["Ba", "2i", 0.3567, 0.6781, 0.5976]}, "method": {"name": "r²SCAN supercell at one k-point, searched from several starting structures in PBEsol, corrected for its size, and set against HSE06's band edges", "program": "VASP 6.6.1, with our DFT code for the band edges and the permittivity, and pydefect 0.10.1 for the correction", "known_error": "This sort of defect wasn't checked systematically, but donors' levels deeper than 0.1 eV were 0.4 eV from measured ones on average, and anion vacancies' 0.6 eV, and localised holes were up to 0.8 eV too deep; formation energies were 0.5 eV off for Schottky and Frenkel pairs, nearly all in halides, and a like calculation of neutral oxygen vacancies was 0.8 eV off."}, "notes": ["The remaining notes are on the crystal's structure and ground state.", "The gap in r²SCAN is typically 20 to 30% too narrow, by our tests."], "caution": "Some of these results are doubtful; see the notes after them.", "values": {"host_band_gap_eV": 5.12, "stable_charges": null, "transition_levels": [{"charges": "+1/0", "above_valence_band_eV": null, "below_conduction_band_eV": null}, {"charges": "0/-1", "above_valence_band_eV": null, "below_conduction_band_eV": null}, {"charges": "-1/-2", "above_valence_band_eV": 1.51, "below_conduction_band_eV": 3.61, "kind": "hole localised at the defect"}], "formation_energy_with_fermi_level_at_valence_band_top_eV": {"+1": 2.52, "0": null, "-1": 4.67, "-2": 6.18}, "formation_energy_with_fermi_level_in_mid_gap_eV": 1.06, "growth_for_these_energies": {"favours_the_defect": "most", "chemical_potentials_from_elements_at_0_K_eV": {"Ba": -5.27}, "in_equilibrium_with": ["O₂ gas at 1000 K and 1 bar", "solid Sr₂Sb₂O₇ from the Materials Project", "solid BaSb₂O₆ from the Materials Project"]}, "opposite_growth": {"chemical_potentials_from_elements_at_0_K_eV": {"Ba": -2.64}, "in_equilibrium_with": ["solid BaO from the Materials Project", "solid SrO from the Materials Project", "solid Ba₃Sb₂O₆ from the Materials Project"], "adds_to_formation_energy_eV": 2.63}, "unpaired_electrons": {"+1": 1, "0": 0, "-1": 1, "-2": 0}, "capture_of_a_carrier": {"charge_before": -1, "captures": "electron", "zero_phonon_line_eV": 3.61, "relaxation_energy_eV": 1.64, "mean_phonon_energy_meV": 53, "huang_rhys_factor": null, "classical_barrier_to_nonradiative_capture_eV": 0.59, "emission_peak_if_radiative_eV": 1.97, "emission_width_at_300_K_eV": 0.79}}, "structure": {"cell": {"a": 6.114, "b": 6.118, "c": 15.173, "alpha": 90.17, "beta": 91.99, "gamma": 119.79}, "sites": [["Ba", "2i", 0.0115, 1.005, 0.2498], ["Ba", "2i", 0.3087, 0.6465, 0.9067], ["Ba", "2i", 0.3567, 0.6781, 0.5976], ["Sr", "1a", 0, 0, 0], ["Sr", "1b", 0, 0, 0.5], ["Sb", "2i", 0.3087, 0.6493, 0.344], ["Sb", "2i", 0.3591, 0.6874, 0.1562], ["O", "2i", 0.0542, 0.5641, 0.2346], ["O", "2i", 0.0815, 0.327, 0.3939], ["O", "2i", 0.1761, 0.8421, 0.3981], ["O", "2i", 0.1774, 0.3999, 0.0767], ["O", "2i", 0.2756, 0.908, 0.0906], ["O", "2i", 0.3131, 0.1996, 0.891], ["O", "2i", 0.4151, 0.2602, 0.5713], ["O", "2i", 0.4378, 0.486, 0.2544], ["O", "2i", 0.5151, 0.9468, 0.2612]], "relaxed_in": "r²SCAN", "starting_structure": "a measured one from the Crystallography Open Database"}, "ground_state": {"method": "r²SCAN", "program": "our DFT code", "energy_above_hull_meV_per_atom": 0, "magnetic_order": "none"}, "notes_on_the_results": {"notes": ["Charges from +2 to −2 were calculated, in a supercell of 90 atoms whose images lie 10.6 Å apart. There, at one mean-value k-point, away from Γ, VASP relaxed 38 defect structures with PBEsol, and then, with r²SCAN, the best at each charge that the defect held. A relaxation stops, often at its first step in the second functional, once it is predicted to gain under 4 meV more in the first or 8 meV in the second, and that gain is counted. One that runs out of steps may have up to 50 meV left. The size correction (after Kumagai and Oba) uses a static permittivity of 16 to 28 by axis. Of three sites it is on the one that is lowest at a charge of −2, by 0.01 and 0.17 eV in PBEsol. Its other charges were started only there, and on another site its levels may differ.", "Aligned by the mean electrostatic potential, HSE06's valence-band top lies 0.80 eV below r²SCAN's, and its conduction-band bottom 0.24 eV above r²SCAN's, whose gap is 4.09 eV with the supercell's settings. These values leave out spin–orbit coupling, which hardly changes the ground state's gap. Unless it is said below, a deep level stays put while those edges move, so its depth changes by that edge's shift.", "The charges' crossing (+1/−2) lies 1.22 eV above the valence-band top. At the level (−1/−2) the hole is localised on a pair of O that were 2.60 Å apart. Its energy is taken from the orbital that it empties, in the distorted cell with that orbital filled, since r²SCAN would spread it out, and moves with the valence-band top from r²SCAN to HSE06.", "At a charge of −2, its 7 nearest O (at first 2.67 to 3.23 Å away) move by 0.1 to 0.5 Å outwards. At a charge of +1, with one unpaired electron and 95% of the atoms' spin on two O, one O atom nearby moves 2.6 Å, and then has 1 O at 1.34 Å, while one other O atom moves 1.7 Å towards the site. At a charge of −1 the defect has the localised hole. It is shared by two O, which close from 2.60 to 2.27 Å and hold 50% and 44% of its orbital.", "At a charge of 0 it or the atoms near it can rearrange, but the best such structure that was found misses being stable by 0.71 eV where it comes nearest: one O atom nearby moves 1.7 Å, and then has 1 O at 1.57 Å.", "At a charge of −1 the defect can capture an electron from the conduction-band bottom, which frees 3.61 eV. The atoms then move, by 7.0 amu^½ Å in mass-weighted distance, and give 1.64 eV to phonons, so the emission peaks at 1.97 eV. Of that relaxation, 0.41 eV is the correction for the cell's size, mostly for the ions' polarisation beyond it. The motion and its forces are only those within the cell. By the forces that set off that motion, the phonons' mean energy is 53 meV, and so the Huang–Rhys factor is 31. That makes the band 0.69 eV wide at half its height in the cold, and 0.79 eV at 300 K. The two states' parabolas cross 0.59 eV up, which is the classical barrier to capture without light. Any error in HSE06's gap passes into these energies. Stiff modes rule the phonons' mean energy, and far softer ones the atoms' motion, so that Huang–Rhys factor can't be trusted. The electron is taken from its band's edge, though by this method it first traps itself in this crystal, by 0.75 eV, which would lower the zero-phonon line by as much. In our tests in GaN, this method's emission peaks were 0.15 to 0.9 eV too low.", "At a charge of +2 and 0 at least one starting structure didn't settle, or rearranged the whole cell, and is left out. At a charge of 0 or above, the vacancy's holes can bond the anions around it in many ways. So further starting structures brought those anions together, or moved one towards the empty site. The most promising new structures, if any, were also relaxed in r²SCAN, and count where it finds them clearly lower. A still lower one isn't ruled out.", "These further numbers aren't settled. A state at a charge of +2 isn't counted, since this method can't put a further, loosely held hole on the same footing as the trapped first one. If it is counted, then by r²SCAN's own states, at +2, +1, 0, −1 and −2, without the trapped one, (+2/+1) lies 0.15 eV above the valence-band top.", "The closed shell at a charge of 0 came out unstable beside a stable open one, from whose structure it wasn't started. So a lower form or spin of it may have been missed, and its energy and levels aren't settled. With the Fermi level at the valence-band top, Sr on Ba's site and a distant vacancy of Sr together cost 2.8 eV less, so there this vacancy may turn into such a pair. By this method a hole also traps itself in the perfect crystal, by 0.89 eV, so no more than the rest of its depth binds it to the defect.", "These numbers aren't settled, and are only for information. The charges that came out stable are +1, −1 and −2. With the Fermi level at the valence-band top, the formation energy came out at 4.30 eV at a charge of 0. Counted from the valence-band top, the runs put the level (+1/−1) at 1.07 eV.", "O₂ is taken as no richer than at 1000 K and 1 bar, and all else is at 0 K. With the Fermi level less than 2.03 eV below the conduction-band bottom its energy is below zero, so it would form until it had pushed the Fermi level back.", "Only the nearest neighbours are listed, so longer bonds may be left out. HSE06 often makes so wide a gap too narrow, by a few tenths of an eV or, in the widest, by over 2 eV, so levels may lie further from one edge or both than is given, and one just inside the true gap may be missed. The edges' error also passes into the formation energies of charged states, and of those with a shallow or localised carrier."]}, "run_times": {"this_property": ["Our DFT code, r²SCAN single point (30 atoms, 24 k-points): 8 s on 16 vCPUs (Intel Xeon).", "Our DFT code, HSE06 single point with band energies (30 atoms, 12 k-points, bands at 4 k-points): 5.0 min on 16 vCPUs (Intel Xeon).", "Our DFT code, r²SCAN single point with band energies (30 atoms, 50 k-points, bands at 4 k-points): 22 s on 16 vCPUs (Intel Xeon).", "Our DFT code, r²SCAN DFPT Γ-point phonons, permittivity and Born charges with their ground state (30 atoms, 24 k-points, further k-points of its own for the field's response): 2.7 min on 16 vCPUs (AMD EPYC).", "pydefect, finite-size charge corrections, 36 runs: 2 to 4 s each on 4 vCPUs, summing to 95 s.", "Its runs, timed or not, include those on the perfect crystal, and any on an element, but not those behind its hull of competing phases."]}}